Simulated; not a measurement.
{"step": "SiF3CH3* → CH3* + SiF3*", "face": "Ti₅Si₃(0001)", "about": "Part of a network of reactions for the thermal atomic layer deposition of Ti5Si3 on itself. The slab was cut from the crystal at rev-vdW-DF2's lattice (a = 7.444, c = 5.105 Å), and is 7.7 Å thick, with its lowest 53% of atoms held and Si and Ti outermost. In rev-vdW-DF2 it had the lowest surface energy of 13 endings of 3 low-index faces that aren't polar, each in its smallest cell, at chemical potentials midway between those of the film's equilibria with its two neighbouring solids. It's a magnet in rev-vdW-DF2, with up to 0.3 μB on an atom, and the learned potentials that proposed its structures take no spin. In rev-vdW-DF2's tests of this slab with Cl, CO and an adatom, a finer k-mesh than the energies' moved an energy of adsorption by up to 0.005 eV (0.2%), and more held layers by 0.08 eV (3.8%), where the percentages are of those energies' mean size. The moments lie in the slab's held underside, and the calculated crystal has none. They vary by a few μB a cell with the method and the k-mesh, at little cost in energy. r²SCAN+rVV10 would make the clean slab a stronger magnet, and 10 meV an atom lower than without spin, but that state isn't used.", "method": "Plane-wave PAW DFT in our DFT code. rev-vdW-DF2 made the structures and vibrations, from starts that learned potentials proposed, and r²SCAN+rVV10, optB88-vdW and RPBE are single points on those structures. optB88-vdW is close kin to rev-vdW-DF2, so their agreement shows little, and RPBE has no dispersion, so it binds large fragments too weakly. A star marks what is adsorbed. Each fragment is alone in its cell on a clean face, where a film that grows is crowded and rough. Energies are electronic, with no zero-point energy unless they say so. The slab is Ti54Si36, with its lowest 48 atoms held, in a cell of 1.44 nm² by 25 Å, with a dipole correction. Its k-mesh is 2×2 shifted for structures and 3×3 shifted for energies, which are extrapolated from a Gaussian smearing of 0.2 eV. Each energy had a search for lower electronic states. rev-vdW-DF2's also tested for a magnet, and the other methods have spin only where it found one. Wavenumbers are with the slab held still, so by the reduced mass the stretch of a bond to one of its atoms is too low, by up to about half where that atom is much the lighter. Reactants and products are each at their lowest found, and apart, from runs that aren't among those timed here. For a metal complex that any cycle doses, a whole silane, H2, O2, O3 and N2O, that is only among the forms in which it lands from the gas. Free molecules and solids were relaxed in rev-vdW-DF2 too, in cells and meshes of their own, and each method has one cutoff for them and the slab. Atoms count as bonded within 1.22 times the sum of their covalent radii plus 0.1 Å, and hollows of different stacking aren't told apart.", "search": "The learned potential PET-MAD began 18 scans and 40 guesses with the bonds half made, and refined the lowest, which it also tried at 24 other places. Another learned potential climbed from 32 copies of the lowest tops. DFT tried 2 of the lowest paths, and a lower one may exist. Moves between sites and conformers are taken to be faster than the step. One calculator jumped between all these structures, which is the likely cause of any warning on its trajectory's energy.", "known_errors": ["Against 15 barriers of small molecules on Ru, Rh, Ir and NiAl, derived from measurements (three are those of functionals that match molecular beams, one of them RPBE), the mean absolute error was 0.41 eV (46% of the mean size) in rev-vdW-DF2, 0.50 (55%) in r²SCAN+rVV10, 0.35 (39%) in optB88-vdW and 0.16 (18%) in RPBE. On average rev-vdW-DF2 put the 7 from the gas 0.56 eV (77%) too low, the 5 splittings on the surface 0.29 eV (31%) too low and the 3 recombinations 0.28 eV (22%) too high. In rev-vdW-DF2, 29 differences between them of over 0.2 eV (0.87 on average) were 58% off, and 86% had the right sign. So rev-vdW-DF2 missed our pass mark (0.2 eV and 25%, with differences under 50% off and 85% right in sign). RPBE met it. Trends between faces are barely tested. No measured case had a halogen, a precursor or a large ligand, or was on Mo or a silicide.", "A random 162 steps were searched again on PET-MAD alone, about three times as hard and from another seed. In rev-vdW-DF2 its top was over 0.1 eV lower (about 14% of a typical barrier) in 24, and that much higher in 11. Only 10 of the lower ones were converged saddles that lead to the products, and those were at most 0.5 eV lower.", "As a test of the program alone, VASP made r²SCAN+rVV10 single points on the same structures for 1099 steps of smaller fragments without spin. Its barriers differed from our DFT code's by a mean 0.004 eV (0.6% of their mean size), and by at most 0.03."], "outcome": "The top is a saddle that was converged on DFT's forces, with a negative curvature along its mode. DFT relaxations from its two sides gave the structures before and after it. Those could stop at 0.05 eV/Å, so either may be a shelf and no true minimum.", "top_above_the_reactants_eV": {"rev-vdW-DF2": 0.96, "r²SCAN+rVV10": 1.02, "optB88-vdW": 0.95, "RPBE": 1.0, "range": "0.07 eV, 7% of their mean size (0.07 eV without RPBE)"}, "top_above_the_free_molecule_eV": {"rev-vdW-DF2": -0.43, "r²SCAN+rVV10": -0.5, "optB88-vdW": -0.45, "RPBE": 0.62, "range": "1.12 eV, 224% of their mean size (0.07 eV without RPBE)", "signs": "differ, but only by RPBE's"}, "reaction_energy_eV": {"rev-vdW-DF2": -1.0, "r²SCAN+rVV10": -1.01, "optB88-vdW": -0.92, "RPBE": -0.78, "range": "0.23 eV, 25% of their mean size (0.09 eV without RPBE)", "signs": "agree"}, "rates": {"about": "By transition-state theory, at kT/h over the highest in free energy of the top and the two sides, with no tunnelling, diffusion or count of equivalent paths. Where two fragments meet, a constant is per site, and is to be multiplied by both coverages. The adsorbate's atoms vibrate harmonically on a rigid slab, with imaginary modes and those under 50 cm⁻¹ raised to that, which understates the entropy of what is loosely bound.", "°C": [200, 300, 400], "forward": {"rev-vdW-DF2_zero_point_change_to_the_top_eV": -0.05, "rev-vdW-DF2_prefactor_over_the_top_at_300_°C_per_s": "6.8e+12", "log10_rate_constant_per_s": {"rev-vdW-DF2": [3.1, 4.9, 6.1], "r²SCAN+rVV10": [2.5, 4.3, 5.6], "optB88-vdW": [3.2, 4.9, 6.1], "RPBE": [2.7, 4.5, 5.7], "range": [0.7, 0.6, 0.5], "range_without_RPBE": [0.7, 0.6, 0.5]}}, "backward": {"rev-vdW-DF2_zero_point_change_to_the_top_eV": -0.01, "rev-vdW-DF2_prefactor_over_the_top_at_300_°C_per_s": "1.7e+13", "log10_rate_constant_per_s": {"rev-vdW-DF2": [-7.6, -3.9, -1.3], "r²SCAN+rVV10": [-8.4, -4.6, -1.9], "optB88-vdW": [-6.7, -3.1, -0.6], "RPBE": [-5.7, -2.4, 0.0], "range": [2.7, 2.2, 1.9], "range_without_RPBE": [1.7, 1.5, 1.3]}}, "from_the_gas": {"about": "Of an ideal gas that is trapped at every collision, and then either leaves or takes this step, on 15 sites a nm².", "collisions_per_site_and_s_at_10_Pa": [8100.0, 7300.0, 6800.0], "log10_chance_per_collision": {"rev-vdW-DF2": [-0.1, -0.5, -0.8], "r²SCAN+rVV10": [0.0, -0.2, -0.4], "optB88-vdW": [-0.1, -0.4, -0.7], "RPBE": [-10.8, -9.5, -8.6], "range": [10.8, 9.3, 8.2], "range_without_RPBE": [0.1, 0.3, 0.4]}}}, "in_rev-vdW-DF2": {"apart": {"SiF3CH3*": "Si to 3 Ti; F to 1 Ti (×3)", "CH3*": "C to 3 Ti", "SiF3*": "Si to 3 Ti; F to 1 Ti (×2)"}, "along_the_path": {"before": {"eV_against_the_top_on_the_structures_mesh": -0.82, "parting_C1–Si5_Å": 1.88, "bonded": "Si to 3 Ti; F to 1 Ti (×2)"}, "top": {"eV_against_the_top_on_the_structures_mesh": 0.0, "parting_C1–Si5_Å": 2.85, "bonded": "C to 1 Ti; Si to 3 Ti; F to 1 Ti (×2)"}, "after": {"eV_against_the_top_on_the_structures_mesh": -0.28, "parting_C1–Si5_Å": 3.41, "bonded": "C to 1 Si and 1 Ti; Si to 3 Ti; F to 1 Ti (×2)"}}, "at_the_top": {"bonds_to_the_slab_Å": {"C1–Ti(s)": [2.26], "Si5–Ti(s)": [2.67, 2.77, 2.77], "F6–Ti(s)": [2.17], "F7–Ti(s)": [2.17]}, "own_bonds_Å": {"C1–H2": 1.1, "C1–H3": 1.1, "C1–H4": 1.1, "Si5–F6": 1.71, "Si5–F7": 1.71, "Si5–F8": 1.6}, "bader_charge_e": -1.26, "bader_charges_e": {"C1": -0.44, "H2": 0.0, "H3": 0.0, "H4": -0.03, "Si5": 1.76, "F6": -0.86, "F7": -0.86, "F8": -0.84}, "work_function_eV": {"clean": 4.54, "with_it": 4.96}, "d_band_centre_of_the_bonded_atoms_when_clean_eV": 0.95, "moment_of_the_cell_μB": {"clean": 2.07, "with_it": 2.86}, "largest_move_of_a_slab_atom_Å": 0.29, "wavenumbers_cm-1": "76i 56 91 102 131 179 217 217 225 230 345 347 428 535 565 609 621 851 1158 1372 1380 2879 2945 3003", "structure_Å": "C1 0.00 0.00 2.14; H2 0.89 0.31 2.72; H3 -0.90 0.27 2.71; H4 0.02 -1.10 2.16; Si5 -0.02 2.84 1.95; F6 -1.34 3.93 2.05; F7 1.30 3.92 2.05; F8 -0.03 2.43 3.50; Ti(s) -0.01 0.93 0.08; Ti(s) -1.65 3.75 -0.09; Ti(s) 1.62 3.75 -0.09"}}, "doubts": ["Some of these results are doubtful; see the notes after them."], "notes_on_the_results": {"doubts": ["SiF3CH3* has no spin in r²SCAN+rVV10, which would make the slab a stronger magnet. Its energy includes rev-vdW-DF2's change with spin less the clean slab's, of -0.01 eV.", "SiF3CH3* had the program's warning on its electronic state: unconfirmed state.", "CH3* has no spin in r²SCAN+rVV10, which would make the slab a stronger magnet. Its energy includes rev-vdW-DF2's change with spin less the clean slab's, of -0.03 eV.", "CH3* had the program's warning on its electronic state: unconfirmed state.", "SiF3* has no spin in r²SCAN+rVV10, which would make the slab a stronger magnet. Its energy includes rev-vdW-DF2's change with spin less the clean slab's, of -0.02 eV.", "SiF3* had the program's warning on its electronic state: unconfirmed state.", "The top has no spin in r²SCAN+rVV10, which would make the slab a stronger magnet. Its energy includes rev-vdW-DF2's change with spin less the clean slab's, of -0.01 eV.", "The top had the program's warning on its electronic state: unconfirmed state."]}, "run_times": ["a search for a fragment's poses with the learned potential PET-MAD (98 atoms): 1,218 s on 16 vCPUs (AMD EPYC).", "a search for a step's saddles with the learned potential PET-MAD (98 atoms): 3,339 s on 16 vCPUs (Intel Xeon).", "rev-vdW-DF2 search for a saddle and its ends in our DFT code, with the learned potential PET-MAD choosing the steps (98 atoms): 8,416 s on 16 vCPUs (Intel Xeon).", "rev-vdW-DF2 relaxation of a slab in our DFT code (90 atoms): 360 s on 16 vCPUs (AMD EPYC).", "rev-vdW-DF2 single point on a slab in our DFT code, with a search for lower electronic states, 5 runs (90 to 98 atoms): 38 to 9,352 s each on 16 vCPUs (AMD EPYC, Intel Xeon).", "r²SCAN+rVV10 single point on a slab in our DFT code, with a search for lower electronic states, 2 runs (90 to 98 atoms): 278 to 334 s each on 16 vCPUs (Intel Xeon).", "optB88-vdW single point on a slab in our DFT code, with a search for lower electronic states, 2 runs (90 to 98 atoms): 889 to 891 s each on 16 vCPUs (AMD EPYC).", "RPBE single point on a slab in our DFT code, with a search for lower electronic states, 2 runs (90 to 98 atoms): 1,175 to 1,413 s each on 16 vCPUs (AMD EPYC, Intel Xeon).", "searches for saddles and their ends with a learned potential, and not DFT (98 atoms): 37 s on one shared H100.", "rev-vdW-DF2 force constants of an adsorbate by finite differences in our DFT code, 2 runs (98 atoms): 897 to 1,672 s each on 16 vCPUs (AMD EPYC, Intel Xeon)."]}